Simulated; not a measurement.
{"material": "Fm-3m LaH₂(111) on P6₃/mmc Zr₃Al₃C₅(0001)", "family": "joints between two conductors", "design": {"substrate": "Zr3Al3C5", "film": "LaH2", "fit": 1}, "method": "One abrupt interface between two stoichiometric slabs in vacuum, at 0 K, with the film strained to the substrate. Indices are on the axes of each space group's standard setting. Each crystal was relaxed beforehand in r²SCAN+rVV10 in VASP. The learned potential PET-MAD ranked its faces and endings, and with D3 chose the arrangement, and but for magnetic metals and some other magnets set the film's thinning and inner displacements and each slab's far face, which DFT holds as they are. r²SCAN+rVV10 in our DFT code (PAW, 480 eV, dipole correction) relaxed up to 6 Å on each side of the interface, and the same atoms of each slab alone, for up to three pairs of endings. The values are those of the pair with the highest work of separation less the cost of its two cuts, which is the potential's less what the bare slabs gain in DFT.", "check_against_measurements": {"summary": "The works were compared with published values for 30 pairs. The 6 pairs of solid elements, whose values rest on estimated surface energies, were 0.27 J/m² off (root mean square), but the 24 of a metal on a carbide, nitride or boride, mostly measured as liquid drops and then raised by 28% (the median by which the solid metals' calculated surface energies exceed their liquids' measured surface tensions), were 1.3 J/m² too high on average, and their differences hardly beat predicting none (1.15 against 1.26 J/m²). The work functions of 41 faces, nearly all of elements, were 0.31 eV off, and 0.11 eV too low on average. Works between other compounds, and the distance, are unchecked. About a fifth of the library was added after this comparison: most of its magnets, ordered alloys and semimetals, every crystal of over 24 atoms, and those with Pr, Nd or a noble gas.", "properties": {"work of separation": {"bar": "missed, with an error in a change of 1.18 J/m², against a bar of 0.45 and 1.44 for predicting no change", "least_change_taken_as_resolved": "1.45 J/m²"}, "contact potential": {"bar": "missed, with an error in a change of 0.41 eV, against a bar of 0.30 and 0.82 for predicting no change", "least_change_taken_as_resolved": "0.45 eV"}}}, "warnings": ["Nothing tests how far the two crystals would react in time, or whether this interface could be grown. Other faces, endings or oxygen contents can give very different values."], "caution": "Some of these results are doubtful; see the notes after them.", "substrate": {"formula": "Zr3Al3C5", "space_group": "P6_3/mmc", "lattice_lengths_A": [3.344, 3.344, 27.586], "face": "(0001)", "cells_in_the_ending": 1, "outer_planes_before_relaxing": "AlC, Al at 2.0 Å, C at 2.7 Å", "on_the_relaxed_bare_face": "each element's outermost atom lies at a depth of 0.0 Å for Al, 0.2 Å for C and 4.5 Å for Zr", "bare_work_function_eV": 4.46}, "film": {"formula": "LaH2", "space_group": "Fm-3m", "lattice_lengths_A": [5.651, 5.651, 5.651], "face": "(111)", "cells_in_the_ending": 1, "outer_planes_before_relaxing": "H, La at 0.8 Å, H at 1.6 Å", "on_the_relaxed_bare_face": "each element's outermost atom lies at a depth of 0.0 Å for H and 0.9 Å for La", "note": "The lattice lengths are the unstrained crystal's, and the bare levels the strained film's.", "bare_work_function_eV": 2.56}, "fit": "9 cells of LaH₂(111) on 13 of Zr₃Al₃C₅(0001), with [01-1] along [7-5-20], in 125.9 Å² and 251 atoms; the film is strained by +0.6% and +0.6% in the plane and +0.1% along its normal", "values": {"work_of_separation_J_per_m2": 1.87, "shortest_distance_across_A": 1.86, "contact_potential_eV": -1.9}, "standard_errors": {}, "definitions": {"work_of_separation_J_per_m2": "The energy to part the interface into two relaxed slabs, with the film still strained.", "shortest_distance_across_A": "The shortest distance between an atom of the substrate and one of the film.", "contact_potential_eV": "The film's work function less the substrate's, on the bare faces that join."}, "search": ["the learned potential PET-MAD, with D3's dispersion, relaxed 32 placings of 2 pairs of endings, and has a work of separation of 1.86 J/m² for this one", "Zr₃Al₃C₅ ends, before relaxing and in one cell of its face, in AlC, Al at 2.0 Å, C at 2.7 Å", "LaH₂ ends, before relaxing and in one cell of its face, in H, La at 0.8 Å, H at 1.6 Å"], "other_endings": ["in the same DFT with Zr₃Al₃C₅ ending in Al, C at 0.7 Å, Zr at 2.3 Å, which ranks 0.26 J/m² behind: contact potential −0.23 eV and work of separation 1.59 J/m², with a bare work function of 2.80 eV for Zr₃Al₃C₅ and H–Al nearest across (its joined cell's furthest atom, of H, moved 1.80 Å; less sure, for a rearranged joined cell)"], "bonding": "shortest distance across 1.86 Å (H–Al, the film's atom first); contacts within 1.17 times their covalent radii and 0.7 Å of both atoms' shortest: La–C 9.5 per nm² at 2.65–2.83 Å, La–Al 11.9 per nm² at 2.89–3.40 Å", "structure": {"cell_A": [[-3.344, 11.585, 0.0], [-8.361, -8.689, 0.0], [0.0, 0.0, 38.4]], "symbols": "Al C Zr C Zr C Zr C Al Al C Al C Zr C Zr C Zr C Al Al C Al C Zr C Zr C Zr C Al Al C Al C Zr C Zr C Zr C Al Al C Al C Zr C Zr C Zr C Al Al C Al C Zr C Zr C Zr C Al Al C Al C Zr C Zr C Zr C Al Al C Al C Zr C Zr C Zr C Al Al C Al C Zr C Zr C Zr C Al Al C Al C Zr C Zr C Zr C Al Al C Al C Zr C Zr C Zr C Al Al C Al C Zr C Zr C Zr C Al Al C Al C Zr C Zr C Zr C Al Al C H La H H La H H La H H La H H La H H La H H La H H La H H La H H La H H La H H La H H La H H La H H La H H La H H La H H La H H La H H La H H La H H La H H La H H La H H La H H La H H La H H La H H La H H La H H La H H La H H La H H La H H La H H La H", "substrate_atoms": 143, "positions_from_the_learned_potential_A": [[-6.69, -3.86, 6.85], [-6.69, -5.79, 7.29], [-5.02, -4.83, 9.07], [-6.69, -3.86, 10.28], [-6.69, -5.79, 11.68], [-5.02, -4.83, 13.06], [-6.69, -3.88, 14.29], [-6.66, -5.8, 15.96], [-4.92, -4.84, 16.54], [-6.59, -5.73, 18.35], [-4.97, -4.7, 18.53], [-8.36, -0.96, 6.85], [-8.36, -2.9, 7.29], [-6.69, -1.93, 9.07], [-8.36, -0.97, 10.28], [-8.36, -2.9, 11.68], [-6.69, -1.93, 13.06], [-8.38, -0.96, 14.29], [-8.36, -2.94, 15.95], [-6.69, -1.93, 16.47], [-8.28, -2.97, 18.17], [-6.69, -1.93, 18.62], [-10.03, 1.93, 6.85], [-10.03, -0.0, 7.29], [-8.36, 0.97, 9.07], [-10.03, 1.93, 10.28], [-10.03, 0.0, 11.68], [-8.36, 0.97, 13.06], [-10.04, 1.94, 14.29], [-10.06, -0.02, 15.96], [-8.43, 1.0, 16.53], [-10.04, -0.12, 18.35], [-8.42, 0.96, 18.61], [-5.02, -0.96, 6.85], [-5.01, -2.9, 7.29], [-3.35, -1.93, 9.07], [-5.02, -0.97, 10.28], [-5.02, -2.9, 11.68], [-3.34, -1.93, 13.06], [-5.01, -0.95, 14.29], [-4.98, -2.87, 15.94], [-3.28, -1.89, 16.53], [-5.0, -2.79, 18.17], [-3.32, -1.88, 18.61], [-6.69, 1.93, 6.85], [-6.69, -0.0, 7.29], [-5.02, 0.97, 9.07], [-6.69, 1.93, 10.28], [-6.69, 0.0, 11.68], [-5.02, 0.97, 13.06], [-6.69, 1.96, 14.3], [-6.73, 0.02, 15.95], [-5.05, 1.06, 16.54], [-6.79, -0.04, 18.17], [-5.15, 0.95, 18.53], [-8.36, 4.83, 6.85], [-8.36, 2.9, 7.29], [-6.69, 3.86, 9.07], [-8.36, 4.83, 10.28], [-8.36, 2.9, 11.68], [-6.69, 3.86, 13.06], [-8.35, 4.83, 14.3], [-8.36, 2.93, 15.97], [-6.65, 3.94, 16.59], [-8.37, 2.9, 18.38], [-6.75, 3.97, 18.61], [-3.34, 1.93, 6.85], [-3.34, -0.0, 7.29], [-1.67, 0.97, 9.07], [-3.35, 1.93, 10.28], [-3.34, 0.0, 11.68], [-1.67, 0.97, 13.06], [-3.35, 1.94, 14.3], [-3.35, 0.04, 15.96], [-1.67, 0.96, 16.59], [-3.45, 0.06, 18.35], [-1.7, 0.95, 18.73], [-5.02, 4.83, 6.85], [-5.01, 2.9, 7.29], [-3.35, 3.86, 9.07], [-5.02, 4.83, 10.28], [-5.02, 2.9, 11.68], [-3.34, 3.86, 13.06], [-5.02, 4.83, 14.3], [-5.05, 2.92, 15.8], [-3.43, 3.86, 16.59], [-5.16, 2.87, 18.74], [-3.41, 3.76, 18.61], [-6.69, 7.72, 6.85], [-6.69, 5.79, 7.29], [-5.02, 6.76, 9.07], [-6.69, 7.72, 10.28], [-6.69, 5.79, 11.68], [-5.02, 6.76, 13.06], [-6.67, 7.71, 14.3], [-6.65, 5.81, 15.8], [-4.97, 6.69, 16.59], [-6.64, 5.93, 18.74], [-4.9, 6.76, 18.61], [-8.36, -6.76, 6.85], [-11.7, 2.9, 7.29], [-10.03, 3.86, 9.07], [-8.36, -6.76, 10.28], [0.0, 0.0, 11.68], [-10.03, 3.86, 13.06], [-8.36, -6.77, 14.29], [-0.0, 0.0, 15.97], [-10.04, 3.87, 16.59], [-0.0, 0.0, 18.49], [-10.03, 3.89, 18.73], [-1.67, 4.83, 6.85], [-1.67, 2.9, 7.29], [-8.36, -4.83, 9.07], [-1.67, 4.83, 10.28], [-1.67, 2.9, 11.68], [-8.36, -4.83, 13.06], [-1.69, 4.81, 14.3], [-1.7, 2.88, 15.97], [-8.36, -4.9, 16.53], [-1.68, 2.89, 18.38], [-8.33, -4.87, 18.61], [-3.34, 7.72, 6.85], [-3.34, 5.79, 7.29], [-10.03, -1.93, 9.07], [-3.35, 7.72, 10.28], [-3.34, 5.79, 11.68], [-10.03, -1.93, 13.06], [-3.35, 7.71, 14.3], [-3.35, 5.75, 15.8], [-10.1, -2.0, 16.54], [-3.25, 5.68, 18.74], [-9.95, -2.03, 18.53], [-1.67, -0.96, 6.85], [-5.01, 8.69, 7.29], [-3.35, 9.65, 9.07], [-1.67, -0.97, 10.28], [-5.02, 8.69, 11.68], [-3.34, 9.65, 13.06], [-1.66, -0.96, 14.29], [-4.99, 8.67, 15.96], [-3.34, 9.66, 16.59], [-5.01, 8.69, 18.39], [-3.32, 9.64, 18.73], [-6.69, -1.94, 31.55], [-5.01, -3.55, 30.67], [-4.46, -1.31, 29.97], [-5.02, -3.55, 28.33], [-4.46, -1.29, 27.49], [-6.69, -1.94, 26.68], [-4.46, -1.3, 25.05], [-6.68, -1.94, 24.28], [-5.03, -3.56, 23.45], [-6.7, -1.94, 21.82], [-5.07, -3.55, 20.93], [-4.44, -1.31, 21.52], [-2.23, 7.71, 31.55], [-8.92, -2.58, 30.67], [-8.36, -0.34, 29.97], [-8.92, -2.58, 28.33], [-8.36, -0.33, 27.49], [-2.23, 7.71, 26.68], [-8.36, -0.33, 25.05], [-10.58, -0.96, 24.28], [-8.92, -2.56, 23.45], [-2.22, 7.67, 21.8], [-8.91, -2.54, 20.93], [-8.37, -0.3, 21.52], [-6.13, 8.68, 31.55], [-4.46, 7.07, 30.67], [-3.9, 9.31, 29.97], [-4.46, 7.07, 28.33], [-3.9, 9.32, 27.49], [-6.13, 8.68, 26.68], [-3.9, 9.32, 25.05], [-2.8, -2.9, 24.3], [-4.47, 7.07, 23.58], [-2.9, -2.99, 21.84], [-4.5, 7.14, 21.14], [-3.89, 9.36, 21.93], [-7.8, 1.92, 31.55], [-6.13, 0.31, 30.67], [-5.57, 2.56, 29.97], [-6.13, 0.31, 28.33], [-5.57, 2.57, 27.49], [-7.8, 1.92, 26.68], [-5.57, 2.57, 25.05], [-7.79, 1.91, 24.3], [-6.12, 0.31, 23.45], [-7.69, 1.88, 21.84], [-6.12, 0.28, 20.92], [-5.48, 2.64, 20.63], [-3.35, 11.57, 31.55], [-10.03, 1.28, 30.67], [-9.48, 3.52, 29.97], [-10.03, 1.28, 28.33], [-9.47, 3.53, 27.49], [-3.34, 11.58, 26.68], [-9.47, 3.53, 25.05], [-11.7, 2.89, 24.21], [-10.01, 1.28, 23.44], [-0.01, -0.01, 21.67], [-9.98, 1.39, 20.93], [-9.53, 3.54, 21.93], [-3.9, 0.95, 31.55], [-2.23, -0.65, 30.67], [-1.67, 1.59, 29.97], [-2.23, -0.65, 28.33], [-1.67, 1.6, 27.49], [-3.9, 0.96, 26.68], [-1.67, 1.6, 25.05], [-3.89, 0.95, 24.27], [-2.25, -0.67, 23.44], [-3.96, 0.96, 21.8], [-2.17, -0.75, 20.93], [-1.66, 1.56, 21.94], [-8.92, 5.78, 31.55], [-7.24, 4.17, 30.67], [-6.69, 6.42, 29.97], [-7.25, 4.18, 28.33], [-6.69, 6.43, 27.49], [-8.92, 5.78, 26.68], [-6.69, 6.43, 25.05], [-8.92, 5.78, 24.28], [-7.24, 4.17, 23.57], [-5.55, -5.76, 21.8], [-7.3, 4.12, 21.13], [-6.68, 6.31, 20.63], [-1.12, 3.85, 31.55], [-7.8, -6.45, 30.67], [-7.25, -4.2, 29.97], [-7.8, -6.44, 28.33], [-7.24, -4.19, 27.49], [-1.11, 3.85, 26.68], [-7.24, -4.19, 25.05], [-9.46, -4.82, 24.3], [-7.81, -6.42, 23.44], [-1.16, 3.98, 21.84], [-7.94, -6.45, 20.92], [-7.28, -4.21, 21.53], [-5.02, 4.82, 31.55], [-3.34, 3.21, 30.67], [-2.79, 5.45, 29.97], [-3.35, 3.21, 28.33], [-2.78, 5.46, 27.49], [-5.02, 4.82, 26.68], [-2.79, 5.46, 25.05], [-5.01, 4.82, 24.33], [-3.34, 3.22, 23.57], [-5.03, 4.82, 21.88], [-3.28, 3.2, 21.13], [-2.91, 5.52, 20.63]], "relaxed_positions_A": [[-6.69, -3.86, 6.85], [-6.69, -5.79, 7.29], [-5.02, -4.83, 9.07], [-6.69, -3.86, 10.28], [-6.69, -5.79, 11.68], [-5.02, -4.83, 13.06], [-6.68, -3.88, 14.29], [-6.66, -5.8, 15.96], [-4.91, -4.85, 16.54], [-6.6, -5.73, 18.3], [-4.98, -4.72, 18.54], [-8.36, -0.96, 6.85], [-8.36, -2.9, 7.29], [-6.69, -1.93, 9.07], [-8.36, -0.97, 10.28], [-8.36, -2.9, 11.68], [-6.69, -1.93, 13.06], [-8.37, -0.96, 14.29], [-8.36, -2.93, 15.93], [-6.69, -1.93, 16.47], [-8.29, -2.96, 18.18], [-6.69, -1.93, 18.59], [-10.03, 1.93, 6.85], [-10.03, -0.0, 7.29], [-8.36, 0.97, 9.07], [-10.03, 1.93, 10.28], [-10.03, 0.0, 11.68], [-8.36, 0.97, 13.06], [-10.04, 1.94, 14.27], [-10.06, -0.02, 15.96], [-8.41, 1.02, 16.53], [-10.03, -0.11, 18.3], [-8.41, 0.97, 18.61], [-5.02, -0.96, 6.85], [-5.01, -2.9, 7.29], [-3.35, -1.93, 9.07], [-5.02, -0.97, 10.28], [-5.02, -2.9, 11.68], [-3.34, -1.93, 13.06], [-5.0, -0.95, 14.29], [-4.99, -2.88, 15.93], [-3.28, -1.91, 16.53], [-5.0, -2.8, 18.18], [-3.32, -1.9, 18.61], [-6.69, 1.93, 6.85], [-6.69, -0.0, 7.29], [-5.02, 0.97, 9.07], [-6.69, 1.93, 10.28], [-6.69, 0.0, 11.68], [-5.02, 0.97, 13.06], [-6.68, 1.96, 14.29], [-6.72, 0.02, 15.93], [-5.05, 1.07, 16.54], [-6.78, -0.03, 18.18], [-5.13, 0.94, 18.54], [-8.36, 4.83, 6.85], [-8.36, 2.9, 7.29], [-6.69, 3.86, 9.07], [-8.36, 4.83, 10.28], [-8.36, 2.9, 11.68], [-6.69, 3.86, 13.06], [-8.34, 4.83, 14.3], [-8.36, 2.93, 15.93], [-6.64, 3.94, 16.6], [-8.37, 2.92, 18.4], [-6.75, 3.97, 18.61], [-3.34, 1.93, 6.85], [-3.34, -0.0, 7.29], [-1.67, 0.97, 9.07], [-3.35, 1.93, 10.28], [-3.34, 0.0, 11.68], [-1.67, 0.97, 13.06], [-3.35, 1.95, 14.29], [-3.35, 0.03, 15.96], [-1.66, 0.96, 16.57], [-3.44, 0.04, 18.3], [-1.71, 0.94, 18.7], [-5.02, 4.83, 6.85], [-5.01, 2.9, 7.29], [-3.35, 3.86, 9.07], [-5.02, 4.83, 10.28], [-5.02, 2.9, 11.68], [-3.34, 3.86, 13.06], [-5.01, 4.83, 14.28], [-5.05, 2.93, 15.78], [-3.44, 3.86, 16.6], [-5.16, 2.86, 18.79], [-3.41, 3.76, 18.61], [-6.69, 7.72, 6.85], [-6.69, 5.79, 7.29], [-5.02, 6.76, 9.07], [-6.69, 7.72, 10.28], [-6.69, 5.79, 11.68], [-5.02, 6.76, 13.06], [-6.66, 7.71, 14.29], [-6.65, 5.8, 15.78], [-4.97, 6.68, 16.6], [-6.65, 5.93, 18.79], [-4.9, 6.75, 18.61], [-8.36, -6.76, 6.85], [-11.7, 2.9, 7.29], [-10.03, 3.86, 9.07], [-8.36, -6.76, 10.28], [0.0, 0.0, 11.68], [-10.03, 3.86, 13.06], [-8.36, -6.77, 14.27], [-0.0, -0.0, 15.93], [-10.04, 3.85, 16.57], [-0.0, -0.0, 18.49], [-10.04, 3.9, 18.7], [-1.67, 4.83, 6.85], [-1.67, 2.9, 7.29], [-8.36, -4.83, 9.07], [-1.67, 4.83, 10.28], [-1.67, 2.9, 11.68], [-8.36, -4.83, 13.06], [-1.69, 4.82, 14.29], [-1.71, 2.88, 15.93], [-8.38, -4.9, 16.53], [-1.69, 2.88, 18.4], [-8.35, -4.87, 18.61], [-3.34, 7.72, 6.85], [-3.34, 5.79, 7.29], [-10.03, -1.93, 9.07], [-3.35, 7.72, 10.28], [-3.34, 5.79, 11.68], [-10.03, -1.93, 13.06], [-3.35, 7.71, 14.3], [-3.36, 5.75, 15.78], [-10.11, -2.02, 16.54], [-3.25, 5.68, 18.79], [-9.96, -2.02, 18.54], [-1.67, -0.96, 6.85], [-5.01, 8.69, 7.29], [-3.35, 9.65, 9.07], [-1.67, -0.97, 10.28], [-5.02, 8.69, 11.68], [-3.34, 9.65, 13.06], [-1.66, -0.96, 14.27], [-4.99, 8.66, 15.93], [-3.35, 9.66, 16.57], [-5.0, 8.68, 18.4], [-3.31, 9.64, 18.7], [-6.7, -1.94, 31.58], [-5.02, -3.54, 30.7], [-4.46, -1.3, 30.0], [-5.02, -3.54, 28.36], [-4.46, -1.29, 27.52], [-6.69, -1.93, 26.71], [-4.46, -1.29, 25.07], [-6.69, -1.93, 24.33], [-5.04, -3.54, 23.47], [-6.69, -1.94, 21.85], [-5.05, -3.56, 20.97], [-4.45, -1.3, 21.54], [-2.24, 7.72, 31.58], [-8.92, -2.58, 30.7], [-8.37, -0.33, 30.0], [-8.92, -2.58, 28.36], [-8.36, -0.32, 27.52], [-2.23, 7.72, 26.71], [-8.36, -0.32, 25.07], [-10.59, -0.98, 24.3], [-8.91, -2.55, 23.47], [-2.23, 7.72, 21.79], [-8.92, -2.55, 20.97], [-8.36, -0.31, 21.53], [-6.14, 8.68, 31.58], [-4.46, 7.07, 30.7], [-3.91, 9.32, 30.0], [-4.46, 7.08, 28.36], [-3.9, 9.33, 27.52], [-6.13, 8.69, 26.71], [-3.91, 9.33, 25.07], [-2.81, -2.91, 24.32], [-4.47, 7.07, 23.63], [-2.89, -2.94, 21.83], [-4.51, 7.13, 21.21], [-3.93, 9.39, 22.04], [-7.81, 1.93, 31.58], [-6.13, 0.32, 30.7], [-5.58, 2.56, 30.0], [-6.14, 0.32, 28.36], [-5.58, 2.57, 27.52], [-7.81, 1.93, 26.71], [-5.58, 2.57, 25.07], [-7.78, 1.92, 24.32], [-6.12, 0.3, 23.47], [-7.72, 1.86, 21.83], [-6.11, 0.3, 20.97], [-5.44, 2.66, 20.62], [-3.35, 11.58, 31.58], [-10.04, 1.28, 30.7], [-9.48, 3.53, 30.0], [-10.04, 1.28, 28.36], [-9.48, 3.54, 27.52], [-3.35, 11.58, 26.71], [-9.48, 3.54, 25.07], [-11.71, 2.9, 24.24], [-10.01, 1.26, 23.43], [-0.0, -0.01, 21.57], [-9.99, 1.34, 20.93], [-9.53, 3.48, 22.02], [-3.91, 0.96, 31.58], [-2.23, -0.65, 30.7], [-1.68, 1.6, 30.0], [-2.24, -0.65, 28.36], [-1.67, 1.61, 27.52], [-3.91, 0.96, 26.71], [-1.68, 1.61, 25.07], [-3.92, 0.97, 24.31], [-2.26, -0.65, 23.43], [-3.91, 0.96, 21.79], [-2.2, -0.71, 20.94], [-1.61, 1.59, 22.02], [-8.92, 5.79, 31.58], [-7.25, 4.18, 30.7], [-6.69, 6.42, 30.0], [-7.25, 4.18, 28.36], [-6.69, 6.43, 27.52], [-8.92, 5.79, 26.71], [-6.69, 6.43, 25.07], [-8.91, 5.8, 24.31], [-7.24, 4.18, 23.63], [-5.58, -5.79, 21.8], [-7.28, 4.11, 21.2], [-6.68, 6.27, 20.62], [-1.12, 3.86, 31.58], [-7.81, -6.44, 30.7], [-7.25, -4.2, 30.0], [-7.81, -6.44, 28.36], [-7.25, -4.19, 27.52], [-1.12, 3.86, 26.71], [-7.25, -4.19, 25.07], [-9.48, -4.8, 24.32], [-7.8, -6.41, 23.43], [-1.11, 3.96, 21.83], [-7.88, -6.43, 20.93], [-7.27, -4.2, 21.53], [-5.02, 4.82, 31.58], [-3.35, 3.21, 30.7], [-2.79, 5.46, 30.0], [-3.35, 3.22, 28.36], [-2.79, 5.47, 27.52], [-5.02, 4.82, 26.71], [-2.79, 5.47, 25.07], [-5.02, 4.82, 24.32], [-3.34, 3.22, 23.63], [-5.02, 4.83, 21.87], [-3.27, 3.22, 21.21], [-2.93, 5.54, 20.62]], "largest_force_eV_per_A": 0.055}, "notes_on_the_results": {"warnings": ["Zr₃Al₃C₅ has few states at its Fermi level, which its faces, strain or doping can therefore move, and it's calculated without spin–orbit coupling.", "The joined cell has rearranged, moving an atom of H in LaH₂ by 1.9 Å, and another search could end elsewhere."]}, "run_times": ["structure search with the learned potential PET-MAD and D3 (251 atoms): 717 s on 16 vCPUs (AMD EPYC).", "r²SCAN+rVV10 relaxation of a slab in our DFT code, 5 runs (108 to 251 atoms): 98 to 416 s each on 16 vCPUs (AMD EPYC, Intel Xeon).", "r²SCAN+rVV10 single point of a slab in our DFT code, 2 runs (251 atoms): 540 to 673 s each on 60 vCPUs (Intel Xeon).", "r²SCAN+rVV10 single point of a slab in our DFT code, 3 runs (108 to 143 atoms): 117 to 135 s each on 16 vCPUs (AMD EPYC)."]}